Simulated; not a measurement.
{"formula": "SrAgCu2F8", "space_group": "I-4", "property": "orbital make-up of the electronic states", "method": {"name": "r²SCAN+U (U = 3 eV on Cu), with Löwdin's projections of the states", "program": "our DFT code", "known_error": "In our tests on eleven compounds of Cr to Ni, VASP's U, which acts on other orbitals than our DFT code's, gave the d states 1 to 9 points more of the valence edge, in one made the lowest empty state another band's, and moved the d states' centre up by up to 0.4 eV and the anion's p down by up to 0.6 in the five where those were compared, while another choice of orbitals often changes a share by 10 to 60% of itself."}, "notes": ["Our DFT code projects the states on free atoms' orbitals, made orthogonal by Löwdin's method, and our own script averages over energy, so counts and shares are approximate.", "A shell's centre is the mean energy of the middle 80% of its filled states, over all its element's atoms, and its marks are the means around their 10% and 90% points. Its count includes its share of the bonds, so a formally empty shell has one too.", "What a shell has below the lowest energy that is counted, as in the 2s bands of N, O and F, is left out, so its count can be short.", "Energies are from the valence-band top, and states are counted down to −12 eV. A shell may have gaps between its marks, so its centre is a mean and needn't be a level. Weight in a distant band can pull a mark far out, and the centre too.", "The U lowers the filled states of the shell that it acts on and raises the empty ones, so these figures depend on its size.", "The shares of the highest filled and the lowest empty state are means over any states that are degenerate with them. Those within 0.3 eV can differ, since a flatter band nearby can outweigh that state.", "The rest of the states lies in shells that aren't named, such as most elements' outer s, or in no orbital, as between the atoms. Most metals' empty p shells aren't projected on, so their neighbours' counts and shares take in part of that weight.", "The empty d shell of Sr is projected on for the shares, and not for the counts.", "The d shell of Sr is wide enough to take in part of the neighbours' states, so its weight in the filled states can be too high.", "The remaining notes are on the crystal's structure and ground state.", "r²SCAN+U can choose the wrong magnetic order, or give one to a crystal that really has none.", "Where Cu is beyond divalent, the gap and the moments can be false: r²SCAN with a U gave both to LaCuO₃, whose films are paramagnetic metals (Wang et al., arXiv:2504.07369, 2025)."], "caution": "The crystal's structure or ground state is in some doubt; see the notes after the results.", "structure": {"cell": {"a": 5.506, "c": 10.65}, "sites": [["Ag", "2a", 0, 0, 0], ["Sr", "2c", 0, 0.5, 0.25], ["Cu", "2b", 0, 0, 0.5], ["Cu", "2d", 0, 0.5, 0.75], ["F", "8g", 0.1346, 0.2036, 0.8], ["F", "8g", 0.1663, 0.7095, 0.4577]], "relaxed_in": "r²SCAN+U (U = 3 eV on Cu)", "starting_structure": "a calculated one from the Alexandria database"}, "values": {"filled_shells": {"Ag 4d": {"electrons_per_atom": 9.3, "centre_eV": -2.01, "lower_mark_eV": -4.3, "upper_mark_eV": -0.4}, "Cu 3d": {"electrons_per_atom": 9.1, "centre_eV": -2.87, "lower_mark_eV": -5.1, "upper_mark_eV": -0.7}, "F 2p": {"electrons_per_atom": 5.7, "centre_eV": -2.56, "lower_mark_eV": -4.7, "upper_mark_eV": -0.7}}, "shares_within_0.3_eV_of_the_valence_band_top_percent": {"F 2p": 53, "Ag 4d": 23, "Cu 3d": 22, "the rest": 2}, "shares_within_0.3_eV_of_the_conduction_band_bottom_percent": {"Ag 4d": 62, "F 2p": 33, "Cu 3d": 2, "the rest": 2}, "shares_of_the_highest_filled_state_percent": {"F 2p": 67, "Cu 3d": 23, "Ag 4d": 9, "the rest": 1}, "shares_of_the_lowest_empty_state_percent": {"Ag 4d": 65, "F 2p": 30, "the rest": 4}, "other_spins_edge_below_the_valence_band_top_eV": 0.09, "other_spins_edge_above_the_conduction_band_bottom_eV": 1.88, "top_and_bottom_have_opposite_spins": true}, "ground_state": {"method": "r²SCAN+U", "program": "our DFT code", "energy_above_hull_meV_per_atom": 115, "magnetic_order": "ferrimagnetic", "kind_of_order_is_decided_in_this_method": false}, "notes_on_the_results": {"notes": ["The remaining notes are on the crystal's structure and ground state.", "The magnetic order is undecided, since the lowest states are too close to rank with confidence.", "The electrons with a U may settle in several states, and this is the lowest that a search found in this cell.", "The crystal has moments on Ag, which has no U, and in our tests on such compounds the gap in r²SCAN+U was typically a third of HSE06's."]}, "run_times": {"this_property": ["Our DFT code, r²SCAN+U single point with density of states, 2 runs (12 atoms, 6×6×6 k-mesh, 12×12×12 k-mesh for the density of states, spin-polarised): 67 to 91 s each on 16 vCPUs (AMD EPYC).", "Of these, the runs added for the analysis of the shells (methods run: r²SCAN+U) used 24 vCPU-minutes.", "Of these, the runs added for the analysis of the band edges (methods run: r²SCAN+U) used 18 vCPU-minutes.", "A calculation may also rest on runs that weren't added for it."]}}